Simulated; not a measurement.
{"formula": "Ti2Ir2BiAs", "space_group": "Pm", "property": "point defect", "of": {"defect": "C on As's site", "site": ["As", "1a", 0.9938, 0, 0.5134]}, "method": {"name": "r²SCAN supercell at one k-point, searched from several starting structures in PBEsol, corrected for its size, and set against HSE06's band edges", "program": "VASP 6.6.1, with our DFT code for the band edges and the permittivity, and pydefect 0.10.1 for the correction", "known_error": "Twenty-four acceptors' levels were 0.26 eV from measured ones on average, and mostly too deep; formation energies were 0.5 eV off for Schottky and Frenkel pairs, nearly all in halides, and a like calculation of neutral oxygen vacancies was 0.8 eV off."}, "notes": ["This method has missed carriers that trap themselves on low-spin Co in its oxides, so it may miss one on Ir here, and a level near a band edge may in truth be deeper.", "Only the nearest neighbours are listed, so longer bonds may be left out.", "The remaining notes are on the crystal's structure and ground state.", "With spin–orbit coupling a gap in r²SCAN is usually too narrow, so it needn't be nearer the real one than the gap without."], "caution": "Some of these results are doubtful; see the notes after them.", "structure": {"cell": {"a": 10.539, "b": 4.289, "c": 10.606, "beta": 109.55}, "sites": [["Ti", "1a", 0, 0, 0], ["Ti", "1a", 0.2403, 0, 0.7553], ["Ti", "1a", 0.489, 0, 0.5099], ["Ti", "1a", 0.748, 0, 0.2739], ["Ti", "1b", 0.1194, 0.5, 0.3985], ["Ti", "1b", 0.3729, 0.5, 0.1353], ["Ti", "1b", 0.6128, 0.5, 0.8787], ["Ti", "1b", 0.8736, 0.5, 0.635], ["Ir", "1a", 0.0018, 0, 0.7563], ["Ir", "1a", 0.238, 0, 0.5174], ["Ir", "1a", 0.5071, 0, 0.2729], ["Ir", "1a", 0.7437, 0, 0.0078], ["Ir", "1b", 0.1239, 0.5, 0.1172], ["Ir", "1b", 0.3595, 0.5, 0.8732], ["Ir", "1b", 0.604, 0.5, 0.6242], ["Ir", "1b", 0.8728, 0.5, 0.4009], ["Bi", "1a", 0.2441, 0, 0.2622], ["Bi", "1a", 0.4926, 0, 0.0118], ["Bi", "1a", 0.7433, 0, 0.7555], ["Bi", "1b", 0.8746, 0.5, 0.1407], ["As", "1a", 0.9938, 0, 0.5134], ["As", "1b", 0.1202, 0.5, 0.8783], ["As", "1b", 0.3651, 0.5, 0.6342], ["As", "1b", 0.6203, 0.5, 0.39]], "relaxed_in": "r²SCAN", "starting_structure": "a calculated one from the Open Quantum Materials Database"}, "values": {"host_band_gap_eV": 1.24, "stable_charges": [0, -1], "further_charges_may_be_stable": true, "transition_levels": [{"charges": "0/-1", "above_valence_band_eV": 0.31, "below_conduction_band_eV": 0.93}], "formation_energy_with_fermi_level_at_valence_band_top_eV": {"0": 5.29, "-1": 5.6}, "formation_energy_with_fermi_level_in_mid_gap_eV": 4.98, "growth_for_these_energies": {"favours_the_defect": "most", "chemical_potentials_from_elements_at_0_K_eV": {"C": -0.86, "As": -0.99}, "in_equilibrium_with": ["the phases into which the crystal would decompose, in its place", "solid TiIr from OQMD", "solid TiIrAs (structure by analogy)", "solid Ti₃Ir₄ (structure by analogy)", "solid Ti₆C₄As from Alexandria"]}, "unpaired_electrons": {"0": 1, "-1": 0}, "capture_of_a_carrier": {"charge_before": 0, "captures": "electron", "zero_phonon_line_eV": 0.93, "relaxation_energy_eV": 0.33, "mean_phonon_energy_meV": 21, "huang_rhys_factor": 15.8, "classical_barrier_to_nonradiative_capture_eV": 0.27, "emission_peak_if_radiative_eV": 0.6, "emission_width_at_300_K_eV": 0.32}}, "ground_state": {"method": "r²SCAN", "program": "our DFT code", "energy_above_hull_meV_per_atom": 69, "magnetic_order": "none"}, "notes_on_the_results": {"notes": ["Charges from +1 to −1 were calculated, in a supercell of 72 atoms whose images lie 10.5 Å apart. There, at one mean-value k-point, away from Γ, VASP relaxed twelve defect structures with PBEsol, and then, with r²SCAN, the best at each charge that the defect held. A relaxation stops, often at its first step in the second functional, once it is predicted to gain under 4 meV more in the first or 8 meV in the second, and that gain is counted. One that runs out of steps may have up to 50 meV left. The size correction (after Kumagai and Oba) uses a static permittivity of 27. Of three sites it is on the one that is lowest at a charge of −1, by 0.05 and 0.09 eV in PBEsol. Its other charges were started only there, and on another site its levels may differ. Of the four sites that As has, only three were calculated.", "Aligned by the mean electrostatic potential, HSE06's valence-band top lies 0.22 eV below r²SCAN's, and its conduction-band bottom 0.18 eV above r²SCAN's, whose gap is 0.85 eV with the supercell's settings. These values leave out spin–orbit coupling, which narrows the ground state's gap by 0.12 eV. Unless it is said below, a deep level stays put while those edges move, so its depth changes by that edge's shift.", "At a charge of −1, it has 3 Ir at 2.27 to 2.30 Å and 3 Ti at 2.64 to 2.71 Å, where As had 4 Ir at 2.55 to 2.58 Å and 6 Ti at 2.96 to 2.99 Å (of which 3 Ti are now 3.18 to 3.25 Å away and 1 Ir is now 3.20 Å away), and lies 0.5 Å off the site. At a charge of 0, with one unpaired electron and 77% of the atoms' spin on four Ti, it has 3 Ir at 2.19 to 2.24 Å and 3 Ti at 2.54 to 2.66 Å, where As had 4 Ir at 2.55 to 2.58 Å and 6 Ti at 2.96 to 2.99 Å (of which 3 Ti are now 3.37 to 3.42 Å away and 1 Ir is now 3.38 Å away), and lies 0.7 Å off the site. At a charge of +1, it has 3 Ir at 2.17 to 2.22 Å and 3 Ti at 2.50 to 2.67 Å, where As had 4 Ir at 2.55 to 2.58 Å and 6 Ti at 2.96 to 2.99 Å (of which 3 Ti are now 3.41 to 3.53 Å away and 1 Ir is now 3.40 Å away), and lies 0.7 Å off the site.", "These energies put the crystal 69 meV per atom above its competing phases of other formulas, so it is taken as level with them, which narrows the chemical potentials' range or fixes them.", "At a charge of 0 the defect can capture an electron from the conduction-band bottom, which frees 0.93 eV. The atoms then move, by 7.4 amu^½ Å in mass-weighted distance, and give 0.33 eV to phonons, so the emission peaks at 0.60 eV. Of that relaxation, 0.04 eV is the correction for the cell's size, mostly for the ions' polarisation beyond it. The motion and its forces are only those within the cell. By the forces that set off that motion, the phonons' mean energy is 21 meV, and so the Huang–Rhys factor is 16. That makes the band 0.20 eV wide at half its height in the cold, and 0.32 eV at 300 K. The two states' parabolas cross 0.27 eV up, which is the classical barrier to capture without light. Any error in HSE06's gap passes into these energies. Stiff modes rule the phonons' mean energy, so the Huang–Rhys factor is a lower bound. In our tests in GaN, this method's emission peaks were 0.15 to 0.9 eV too low.", "The energy at a charge of +1 turns on whether one of its orbitals shifts with a band edge from r²SCAN to HSE06, so neither that nor its levels are settled. Whether a charge more positive than 0 is stable isn't known, since that turns on an energy that this method can't give.", "These numbers aren't settled, and are only for information. With the Fermi level at the valence-band top, the formation energy came out at 5.04 eV at a charge of +1. Counted from the valence-band top, the runs put the level (+1/0) at 0.25 eV.", "No growth is in equilibrium with so unstable a crystal. Its own atoms' chemical potentials are on average 0.07 eV higher than those that are used, and one element's may be many times that, which would shift the formation energies, but not the levels.", "The remaining notes are on the crystal's structure and ground state.", "The ground state's band edges weren't searched for again with spin–orbit coupling, so its gap with that may be too wide.", "Spin–orbit coupling narrows the gap in r²SCAN little, if at all. In our tests on such compounds of Pb, Bi or Po, that gap was typically 20 to 30% narrower than HSE06's, which may itself be too wide."]}, "run_times": {"this_property": ["Our DFT code, r²SCAN single point (24 atoms, 24 k-points): 58 s on 4 vCPUs (Intel Xeon).", "Our DFT code, HSE06 single point with band energies (24 atoms, 48 k-points, bands at 1 k-point): 7.2 min on 32 vCPUs (Intel Xeon).", "Our DFT code, r²SCAN single point with band energies (24 atoms, 48 k-points, bands at 4 k-points): 12 s on 16 vCPUs (AMD EPYC).", "Our DFT code, r²SCAN DFPT Γ-point phonons, permittivity and Born charges with their ground state (24 atoms, 63 k-points, 250-point k-mesh for the density and further k-points of its own for the field's response): 12 min on 16 vCPUs (AMD EPYC).", "pydefect, finite-size charge corrections, 12 runs: 2 to 3 s each on 4 vCPUs (AMD EPYC), summing to 34 s.", "Its runs, timed or not, include those on the perfect crystal, and any on an element, but not those behind its hull of competing phases."]}}